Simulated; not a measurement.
{"formula": "Rb2NaTlCl6", "space_group": "P2_1/c", "property": "effective masses", "method": {"name": "r²SCAN+rVV10 without spin–orbit coupling or phonons, as the bare bands' conductivity masses, averaged over each edge's carriers at 300 K", "program": "The DFT code and BoltzTraP2 26.3.1", "known_error": "We have no test on bands as narrow as its holes', whose masses depend strongly on the functional, and whose real carriers often hop as small polarons, while in our tests the electrons' masses of 12 semiconductors were 8% off HSE06's."}, "notes": ["A carrier's mass is the harmonic mean over directions.", "The distance to the next band is the least at one k-point, among the states within 0.1 eV of the edge.", "Spin–orbit coupling splits a degenerate valence top, and can make the holes' density-of-states mass lighter.", "Coordinates of k are in the reciprocal axes of the conventional cell.", "The remaining notes are on the crystal's structure and ground state.", "The gap of a halide in r²SCAN+rVV10 is typically 25 to 35% too narrow, by our tests."], "caution": "Some of these results are doubtful; see the notes after them.", "structure": {"cell": {"a": 7.272, "b": 7.435, "c": 12.741, "beta": 124.69}, "sites": [["Rb", "4e", 0.2355, 0.0547, 0.7504], ["Na", "2a", 0, 0, 0], ["Tl", "2d", 0.5, 0, 0.5], ["Cl", "4e", 0.1764, 0.198, 0.4662], ["Cl", "4e", 0.2733, 0.7111, 0.4698], ["Cl", "4e", 0.3195, 0.0022, 0.2565]], "relaxed_in": "r²SCAN+rVV10", "starting_structure": "a calculated one from the Alexandria database"}, "values": {"electron_mass_mₑ": 0.76, "electron_masses_by_direction_mₑ": {"at 3° from a": 0.85, "across that direction": 0.72}, "electron_density_of_states_mass_mₑ": 0.72, "effective_density_of_conduction_states_at_300_K_per_cm3": 1.5e+19, "conduction_bottom_at": "Γ", "distance_to_the_next_conduction_band_eV": 0.53, "hole_mass_mₑ": 6.7, "hole_masses_by_direction_mₑ": {"at 15° from the normal to the ab plane": 5.5, "at 15° from a": 7.3, "along b": 7.7}, "hole_density_of_states_mass_mₑ": 10, "effective_density_of_valence_states_at_300_K_per_cm3": 8.5e+20, "valence_top_at": "zone-boundary point k = (0.5, 0.5, −0.5)", "distance_to_the_next_valence_band_eV": 0.0}, "ground_state": {"method": "r²SCAN+rVV10", "program": "dft", "energy_above_hull_meV_per_atom": 0, "magnetic_order": "none"}, "notes_on_the_results": {"notes": ["Two bands meet at the valence top, to within 5 meV.", "HSE06 puts the valence top at zone-boundary point k = (0.5, 0, 0), so the holes' masses may differ from these.", "The remaining notes are on the crystal's structure and ground state.", "Learned potentials relaxed some other structures of this formula and put them higher, and DFT didn't calculate them, so one may still be lower."]}, "run_times": {"this_property": ["r²SCAN+rVV10 single point with band energies, 5 runs (20 atoms, 24 k-points): from 11 s (bands at 33 k-points) to 45 s (bands at 320 k-points) on 16 vCPUs, summing to 2.6 min.", "BoltzTraP2, band interpolation and Boltzmann transport (20 atoms, 17 bands, 490 irreducible k-points): 8 s on 4 vCPUs (AMD EPYC).", "Together these used 43 vCPU-minutes."]}}